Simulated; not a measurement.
{"series": "on bare Ta(110): TiL₄ dissociates at its bond to L", "what_changes": "the ligand L", "about": "These values are gathered from the members' own records, and the series may have further members that aren't given here. A pair of members is compared in the methods that have both. The methods disagree on it if two put it in opposite orders, each by more than any stated margin, and it's otherwise too close to tell if one is within that margin. Signs are counted likewise. A percentage is null where the mean size is within the margin. Agreement between methods doesn't show that they're right.", "quantities": [{"quantity": "the barrier from the lowest earlier minimum on the surface to the saddle, in eV", "methods_and_checks": ["Plane-wave PAW DFT on slabs in the DFT code, with no zero-point terms. A learned potential proposed the structures, r²SCAN+rVV10 converged them, and any other method is a single point on those. This sort of step missed our check against measurements. Against 10 barriers from the gas to the dissociation of H₂, CH₄ and NH₃ on elemental metals, derived from experiments, r²SCAN+rVV10 was off by 0.34 eV on average (55% of their mean size), and too low in 9. Of 24 differences over 0.3 eV between those cases, r²SCAN+rVV10 had the right sign in 24, and was off by 0.26 eV (35%) on average. Most of the references are for a rigid face, where ours relaxes. That of H₂ on Ru is on the way in from the gas, where ours is a later saddle. No precursor was checked. RPBE has no dispersion term, so can put a state that dispersion binds, as it does a large adsorbed molecule, far too high. The methods' agreement is therefore also counted without it."], "members": [{"member": "Cl", "note": "Its own record lists a doubt. ", "r²SCAN+rVV10": 0.08, "rev-vdW-DF2": 0.1, "RPBE": 0.05}, {"member": "NMe₂", "note": "The program warned of one of its states in rev-vdW-DF2 and RPBE.", "r²SCAN+rVV10": 0.39, "rev-vdW-DF2": 0.43, "RPBE": 0.46}], "agreement": {"margin": 0.03, "all methods but RPBE": {"on_each_member's_sign": {"agree": 2, "disagree": 0}, "on_each_pair's_order": {"agree": 1, "disagree": 0}}, "all methods": {"on_each_member's_sign": {"agree": 2, "disagree": 0}, "on_each_pair's_order": {"agree": 1, "disagree": 0}}, "rev-vdW-DF2 against r²SCAN+rVV10": {"on_each_member's_sign": {"agree": 2, "disagree": 0}, "on_each_pair's_order": {"agree": 1, "disagree": 0}, "mean_difference": 0.03, "mean_absolute_difference_as_percent_of_the_mean_size": 12.8, "mean_absolute_difference_in_changes_between_members_as_percent_of_their_mean_size": 6.5}, "RPBE against r²SCAN+rVV10": {"on_each_member's_sign": {"agree": 2, "disagree": 0}, "on_each_pair's_order": {"agree": 1, "disagree": 0}, "mean_difference": 0.02, "mean_absolute_difference_as_percent_of_the_mean_size": 21.3, "mean_absolute_difference_in_changes_between_members_as_percent_of_their_mean_size": 32.3}}}, {"quantity": "the largest rise on the whole way from the reactants to the products, any desorption included, in eV", "methods_and_checks": ["Plane-wave PAW DFT on slabs in the DFT code, with no zero-point terms. A learned potential proposed the structures, r²SCAN+rVV10 converged them, and any other method is a single point on those. This sort of step missed our check against measurements. Against 10 barriers from the gas to the dissociation of H₂, CH₄ and NH₃ on elemental metals, derived from experiments, r²SCAN+rVV10 was off by 0.34 eV on average (55% of their mean size), and too low in 9. Of 24 differences over 0.3 eV between those cases, r²SCAN+rVV10 had the right sign in 24, and was off by 0.26 eV (35%) on average. Most of the references are for a rigid face, where ours relaxes. That of H₂ on Ru is on the way in from the gas, where ours is a later saddle. No precursor was checked. RPBE has no dispersion term, so can put a state that dispersion binds, as it does a large adsorbed molecule, far too high. The methods' agreement is therefore also counted without it."], "members": [{"member": "Cl", "note": "Its own record lists a doubt. ", "r²SCAN+rVV10": 0.08, "rev-vdW-DF2": 0.1, "RPBE": 0.05}, {"member": "NMe₂", "note": "The program warned of one of its states in rev-vdW-DF2 and RPBE.", "r²SCAN+rVV10": 0.39, "rev-vdW-DF2": 0.43, "RPBE": 0.5}], "agreement": {"margin": 0.03, "all methods but RPBE": {"on_each_member's_sign": {"agree": 2, "disagree": 0}, "on_each_pair's_order": {"agree": 1, "disagree": 0}}, "all methods": {"on_each_member's_sign": {"agree": 2, "disagree": 0}, "on_each_pair's_order": {"agree": 1, "disagree": 0}}, "rev-vdW-DF2 against r²SCAN+rVV10": {"on_each_member's_sign": {"agree": 2, "disagree": 0}, "on_each_pair's_order": {"agree": 1, "disagree": 0}, "mean_difference": 0.03, "mean_absolute_difference_as_percent_of_the_mean_size": 12.8, "mean_absolute_difference_in_changes_between_members_as_percent_of_their_mean_size": 6.5}, "RPBE against r²SCAN+rVV10": {"on_each_member's_sign": {"agree": 2, "disagree": 0}, "on_each_pair's_order": {"agree": 1, "disagree": 0}, "mean_difference": 0.04, "mean_absolute_difference_as_percent_of_the_mean_size": 29.8, "mean_absolute_difference_in_changes_between_members_as_percent_of_their_mean_size": 45.2}}}, {"quantity": "the saddle's energy from the gas, in eV", "methods_and_checks": ["Plane-wave PAW DFT on slabs in the DFT code, with no zero-point terms. A learned potential proposed the structures, r²SCAN+rVV10 converged them, and any other method is a single point on those. This sort of step missed our check against measurements. Against 10 barriers from the gas to the dissociation of H₂, CH₄ and NH₃ on elemental metals, derived from experiments, r²SCAN+rVV10 was off by 0.34 eV on average (55% of their mean size), and too low in 9. Of 24 differences over 0.3 eV between those cases, r²SCAN+rVV10 had the right sign in 24, and was off by 0.26 eV (35%) on average. Most of the references are for a rigid face, where ours relaxes. That of H₂ on Ru is on the way in from the gas, where ours is a later saddle. No precursor was checked. RPBE has no dispersion term, so can put a state that dispersion binds, as it does a large adsorbed molecule, far too high. The methods' agreement is therefore also counted without it."], "members": [{"member": "Cl", "note": "Its own record lists a doubt. ", "r²SCAN+rVV10": -4.33, "rev-vdW-DF2": -3.44, "RPBE": -1.81}, {"member": "NMe₂", "note": "The program warned of one of its states in rev-vdW-DF2 and RPBE.", "r²SCAN+rVV10": -3.04, "rev-vdW-DF2": -2.32, "RPBE": 0.5}], "agreement": {"margin": 0.03, "all methods but RPBE": {"on_each_member's_sign": {"agree": 2, "disagree": 0}, "on_each_pair's_order": {"agree": 1, "disagree": 0}}, "all methods": {"on_each_member's_sign": {"agree": 1, "disagree": 1}, "on_each_pair's_order": {"agree": 1, "disagree": 0}}, "rev-vdW-DF2 against r²SCAN+rVV10": {"on_each_member's_sign": {"agree": 2, "disagree": 0}, "on_each_pair's_order": {"agree": 1, "disagree": 0}, "mean_difference": 0.805, "mean_absolute_difference_as_percent_of_the_mean_size": 21.8, "mean_absolute_difference_in_changes_between_members_as_percent_of_their_mean_size": 13.2}, "RPBE against r²SCAN+rVV10": {"on_each_member's_sign": {"agree": 1, "disagree": 1}, "on_each_pair's_order": {"agree": 1, "disagree": 0}, "mean_difference": 3.03, "mean_absolute_difference_as_percent_of_the_mean_size": 82.2, "mean_absolute_difference_in_changes_between_members_as_percent_of_their_mean_size": 79.1}}}, {"quantity": "the adsorption energy, in eV", "methods_and_checks": ["Plane-wave PAW DFT on slabs in the DFT code, with no zero-point terms. A learned potential proposed the structures, r²SCAN+rVV10 converged them, and any other method is a single point on those. This sort of step missed our check against measurements. Against 10 barriers from the gas to the dissociation of H₂, CH₄ and NH₃ on elemental metals, derived from experiments, r²SCAN+rVV10 was off by 0.34 eV on average (55% of their mean size), and too low in 9. Of 24 differences over 0.3 eV between those cases, r²SCAN+rVV10 had the right sign in 24, and was off by 0.26 eV (35%) on average. Most of the references are for a rigid face, where ours relaxes. That of H₂ on Ru is on the way in from the gas, where ours is a later saddle. No precursor was checked. RPBE has no dispersion term, so can put a state that dispersion binds, as it does a large adsorbed molecule, far too high. The methods' agreement is therefore also counted without it."], "members": [{"member": "Cl", "note": "Its own record lists a doubt. ", "r²SCAN+rVV10": -4.4, "rev-vdW-DF2": -3.54, "RPBE": -1.86}, {"member": "NMe₂", "note": "The program warned of one of its states in rev-vdW-DF2 and RPBE.", "r²SCAN+rVV10": -3.43, "rev-vdW-DF2": -2.75, "RPBE": 0.04}], "agreement": {"margin": 0.03, "all methods but RPBE": {"on_each_member's_sign": {"agree": 2, "disagree": 0}, "on_each_pair's_order": {"agree": 1, "disagree": 0}}, "all methods": {"on_each_member's_sign": {"agree": 1, "disagree": 1}, "on_each_pair's_order": {"agree": 1, "disagree": 0}}, "rev-vdW-DF2 against r²SCAN+rVV10": {"on_each_member's_sign": {"agree": 2, "disagree": 0}, "on_each_pair's_order": {"agree": 1, "disagree": 0}, "mean_difference": 0.77, "mean_absolute_difference_as_percent_of_the_mean_size": 19.7, "mean_absolute_difference_in_changes_between_members_as_percent_of_their_mean_size": 18.6}, "RPBE against r²SCAN+rVV10": {"on_each_member's_sign": {"agree": 1, "disagree": 1}, "on_each_pair's_order": {"agree": 1, "disagree": 0}, "mean_difference": 3.0, "mean_absolute_difference_as_percent_of_the_mean_size": 76.8, "mean_absolute_difference_in_changes_between_members_as_percent_of_their_mean_size": 95.9}}}, {"quantity": "the reaction energy, in eV", "methods_and_checks": ["Plane-wave PAW DFT on slabs in the DFT code, with no zero-point terms. A learned potential proposed the structures, r²SCAN+rVV10 converged them, and any other method is a single point on those. This sort of step missed our check against measurements. Against 10 barriers from the gas to the dissociation of H₂, CH₄ and NH₃ on elemental metals, derived from experiments, r²SCAN+rVV10 was off by 0.34 eV on average (55% of their mean size), and too low in 9. Of 24 differences over 0.3 eV between those cases, r²SCAN+rVV10 had the right sign in 24, and was off by 0.26 eV (35%) on average. Most of the references are for a rigid face, where ours relaxes. That of H₂ on Ru is on the way in from the gas, where ours is a later saddle. No precursor was checked. RPBE has no dispersion term, so can put a state that dispersion binds, as it does a large adsorbed molecule, far too high. The methods' agreement is therefore also counted without it."], "members": [{"member": "Cl", "note": "Its own record lists a doubt. ", "r²SCAN+rVV10": -4.77, "rev-vdW-DF2": -3.87, "RPBE": -2.29}, {"member": "NMe₂", "r²SCAN+rVV10": -3.87, "rev-vdW-DF2": -3.21, "RPBE": -0.59}], "agreement": {"margin": 0.03, "all methods but RPBE": {"on_each_member's_sign": {"agree": 2, "disagree": 0}, "on_each_pair's_order": {"agree": 1, "disagree": 0}}, "all methods": {"on_each_member's_sign": {"agree": 2, "disagree": 0}, "on_each_pair's_order": {"agree": 1, "disagree": 0}}, "rev-vdW-DF2 against r²SCAN+rVV10": {"on_each_member's_sign": {"agree": 2, "disagree": 0}, "on_each_pair's_order": {"agree": 1, "disagree": 0}, "mean_difference": 0.78, "mean_absolute_difference_as_percent_of_the_mean_size": 18.1, "mean_absolute_difference_in_changes_between_members_as_percent_of_their_mean_size": 26.7}, "RPBE against r²SCAN+rVV10": {"on_each_member's_sign": {"agree": 2, "disagree": 0}, "on_each_pair's_order": {"agree": 1, "disagree": 0}, "mean_difference": 2.88, "mean_absolute_difference_as_percent_of_the_mean_size": 66.7, "mean_absolute_difference_in_changes_between_members_as_percent_of_their_mean_size": 88.9}}}]}